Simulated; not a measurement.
{"series": "Ions by the loss of O from Ta(O)X3, in the gas", "what_changes": "the ligand X", "about": "These values are gathered from the members' own records, and the series may have further members that aren't given here. A pair of members is compared in the methods that have both. The methods disagree on it if two put it in opposite orders, each by more than any stated margin, and it's otherwise too close to tell if one is within that margin. Signs are counted likewise. A percentage is null where the mean size is within the margin. Agreement between methods doesn't show that they're right.", "quantities": [{"quantity": "the threshold at 0 K of dissociative attachment, with the electron on what is lost, in eV", "methods_and_checks": ["A threshold is the least energy that an electron has to bring for the parts at rest, with no barrier or resonance calculated, and a negative one means that the step gives out energy. Single points in PySCF, in a triple-zeta basis with diffuse functions (quadruple zeta for CCSD(T)), on ωB97X-D3(BJ) structures, with a shared spin–orbit shift and, unless the value is vertical, zero-point energy. A member may never have been made. Each ion has the lowest form that any start reached. Other isomers weren't searched for, and may lie lower. Thresholds of attachment aren't checked against measurements."], "members": [{"member": "e⁻ + Ta(O)Me3 → TaMe3 + O⁻ (X = Me)", "note": "The triplet of TaMe3 lies too close to its singlet to be sure of its spin. In ωB97M-V, TaMe3 is a mixture of spins (⟨S²⟩ is 0.27, against 0.00 for a pure singlet), and no energy is corrected for that.", "ωB97M-V": 7.07, "PBE0-D3(BJ)": 7.16, "r²SCAN-D4": 7.26, "B2GP-PLYP-D3(BJ)": 7.46, "CCSD(T)": 7.33}, {"member": "e⁻ + TaOF3 → TaF3 + O⁻ (X = F)", "ωB97M-V": 6.3, "PBE0-D3(BJ)": 6.53, "r²SCAN-D4": 6.76, "B2GP-PLYP-D3(BJ)": 6.7, "CCSD(T)": 6.55}, {"member": "e⁻ + TaOCl3 → TaCl3 + O⁻ (X = Cl)", "note": "The methods disagree on the spin of TaCl3: the triplet is lower in PBE0-D3(BJ), by up to 0.03 eV. The relaxed TaCl3 is taken as the singlet in every method. In ωB97M-V, TaCl3 is a mixture of spins (⟨S²⟩ is 0.43, against 0.00 for a pure singlet), and no energy is corrected for that.", "ωB97M-V": 6.44, "PBE0-D3(BJ)": 6.63, "r²SCAN-D4": 6.77, "B2GP-PLYP-D3(BJ)": 6.95, "CCSD(T)": 6.78}, {"member": "e⁻ + TaO(NH2)3 → Ta(NH2)3 + O⁻ (X = NH2, amido)", "ωB97M-V": 6.82, "PBE0-D3(BJ)": 6.97, "r²SCAN-D4": 7.16, "B2GP-PLYP-D3(BJ)": 7.15, "CCSD(T)": 6.99}, {"member": "e⁻ + TaO(OH)3 → Ta(OH)3 + O⁻ (X = OH, hydroxo)", "ωB97M-V": 6.44, "PBE0-D3(BJ)": 6.66, "r²SCAN-D4": 6.88, "B2GP-PLYP-D3(BJ)": 6.79, "CCSD(T)": 6.65}, {"member": "e⁻ + TaO(OMe)3 → Ta(OMe)3 + O⁻ (X = OMe, methoxo)", "ωB97M-V": 6.29, "PBE0-D3(BJ)": 6.46, "r²SCAN-D4": 6.68, "B2GP-PLYP-D3(BJ)": 6.6}], "agreement": {"margin": 0.05, "all methods": {"on_each_member's_sign": {"agree": 6, "disagree": 0}, "on_each_pair's_order": {"agree": 12, "disagree": 1, "too_close_to_tell": 2}}, "PBE0-D3(BJ) against ωB97M-V": {"on_each_member's_sign": {"agree": 6, "disagree": 0}, "on_each_pair's_order": {"agree": 13, "disagree": 0, "too_close_to_tell": 2}, "mean_difference": 0.175, "mean_absolute_difference_as_percent_of_the_mean_size": 2.7, "mean_absolute_difference_in_changes_between_members_as_percent_of_their_mean_size": 17.0}, "r²SCAN-D4 against ωB97M-V": {"on_each_member's_sign": {"agree": 6, "disagree": 0}, "on_each_pair's_order": {"agree": 12, "disagree": 0, "too_close_to_tell": 3}, "mean_difference": 0.358, "mean_absolute_difference_as_percent_of_the_mean_size": 5.5, "mean_absolute_difference_in_changes_between_members_as_percent_of_their_mean_size": 31.7}, "B2GP-PLYP-D3(BJ) against ωB97M-V": {"on_each_member's_sign": {"agree": 6, "disagree": 0}, "on_each_pair's_order": {"agree": 13, "disagree": 0, "too_close_to_tell": 2}, "mean_difference": 0.382, "mean_absolute_difference_as_percent_of_the_mean_size": 5.8, "mean_absolute_difference_in_changes_between_members_as_percent_of_their_mean_size": 22.9}, "CCSD(T) against ωB97M-V": {"on_each_member's_sign": {"agree": 5, "disagree": 0}, "on_each_pair's_order": {"agree": 9, "disagree": 0, "too_close_to_tell": 1}, "mean_difference": 0.246, "mean_absolute_difference_as_percent_of_the_mean_size": 3.7, "mean_absolute_difference_in_changes_between_members_as_percent_of_their_mean_size": 20.3}}}, {"quantity": "the threshold at 0 K of dissociative ionisation, in eV", "methods_and_checks": ["A threshold is the least energy that an electron has to bring for the parts at rest, with no barrier or resonance calculated, and a negative one means that the step gives out energy. Single points in PySCF, in a triple-zeta basis with diffuse functions (quadruple zeta for CCSD(T)), on ωB97X-D3(BJ) structures, with a shared spin–orbit shift and, unless the value is vertical, zero-point energy. A member may never have been made. Each ion has the lowest form that any start reached. Other isomers weren't searched for, and may lie lower. The check that follows covers only the members that are marked as within it. On 16 measured thresholds of dissociative ionisation (of halomethanes, three hydrides and three carbonyls), ωB97M-V is off by a mean of 0.25 eV (2.1%), which passes the limit of 3% that was set beforehand, as do its trends."], "members": [{"member": "e⁻ + Ta(O)Me3 → TaMe3⁺ + O + 2 e⁻ (X = Me)", "ωB97M-V": 14.76, "PBE0-D3(BJ)": 14.58, "r²SCAN-D4": 14.8, "B2GP-PLYP-D3(BJ)": 14.96, "CCSD(T)": 15.0}, {"member": "e⁻ + TaOF3 → TaF3⁺ + O + 2 e⁻ (X = F)", "ωB97M-V": 16.06, "PBE0-D3(BJ)": 16.0, "r²SCAN-D4": 16.22, "B2GP-PLYP-D3(BJ)": 16.27, "CCSD(T)": 16.21}, {"member": "e⁻ + TaOCl3 → TaCl3⁺ + O + 2 e⁻ (X = Cl)", "ωB97M-V": 15.6, "PBE0-D3(BJ)": 15.51, "r²SCAN-D4": 15.74, "B2GP-PLYP-D3(BJ)": 15.82, "CCSD(T)": 15.77}, {"member": "e⁻ + TaO(NH2)3 → Ta(NH2)3⁺ + O + 2 e⁻ (X = NH2, amido)", "ωB97M-V": 13.93, "PBE0-D3(BJ)": 13.77, "r²SCAN-D4": 13.98, "B2GP-PLYP-D3(BJ)": 14.1, "CCSD(T)": 14.07}, {"member": "e⁻ + TaO(OH)3 → Ta(OH)3⁺ + O + 2 e⁻ (X = OH, hydroxo)", "ωB97M-V": 14.25, "PBE0-D3(BJ)": 14.19, "r²SCAN-D4": 14.44, "B2GP-PLYP-D3(BJ)": 14.42, "CCSD(T)": 14.4}, {"member": "e⁻ + TaO(OMe)3 → Ta(OMe)3⁺ + O + 2 e⁻ (X = OMe, methoxo)", "ωB97M-V": 13.56, "PBE0-D3(BJ)": 13.44, "r²SCAN-D4": 13.67, "B2GP-PLYP-D3(BJ)": 13.64}], "agreement": {"margin": 0.05, "all methods": {"on_each_member's_sign": {"agree": 6, "disagree": 0}, "on_each_pair's_order": {"agree": 15, "disagree": 0}}, "PBE0-D3(BJ) against ωB97M-V": {"on_each_member's_sign": {"agree": 6, "disagree": 0}, "on_each_pair's_order": {"agree": 15, "disagree": 0}, "mean_difference": -0.112, "mean_absolute_difference_as_percent_of_the_mean_size": 0.8, "mean_absolute_difference_in_changes_between_members_as_percent_of_their_mean_size": 5.2}, "r²SCAN-D4 against ωB97M-V": {"on_each_member's_sign": {"agree": 6, "disagree": 0}, "on_each_pair's_order": {"agree": 15, "disagree": 0}, "mean_difference": 0.115, "mean_absolute_difference_as_percent_of_the_mean_size": 0.8, "mean_absolute_difference_in_changes_between_members_as_percent_of_their_mean_size": 6.2}, "B2GP-PLYP-D3(BJ) against ωB97M-V": {"on_each_member's_sign": {"agree": 6, "disagree": 0}, "on_each_pair's_order": {"agree": 15, "disagree": 0}, "mean_difference": 0.175, "mean_absolute_difference_as_percent_of_the_mean_size": 1.2, "mean_absolute_difference_in_changes_between_members_as_percent_of_their_mean_size": 4.7}, "CCSD(T) against ωB97M-V": {"on_each_member's_sign": {"agree": 5, "disagree": 0}, "on_each_pair's_order": {"agree": 10, "disagree": 0}, "mean_difference": 0.17, "mean_absolute_difference_as_percent_of_the_mean_size": 1.1, "mean_absolute_difference_in_changes_between_members_as_percent_of_their_mean_size": 3.9}}}, {"quantity": "the threshold at 0 K of dissociative attachment, with the electron on what remains, in eV", "methods_and_checks": ["A threshold is the least energy that an electron has to bring for the parts at rest, with no barrier or resonance calculated, and a negative one means that the step gives out energy. Single points in PySCF, in a triple-zeta basis with diffuse functions (quadruple zeta for CCSD(T)), on ωB97X-D3(BJ) structures, with a shared spin–orbit shift and, unless the value is vertical, zero-point energy. A member may never have been made. Each ion has the lowest form that any start reached. Other isomers weren't searched for, and may lie lower. Thresholds of attachment aren't checked against measurements."], "members": [{"member": "e⁻ + Ta(O)Me3 → TaMe3⁻ + O (X = Me)", "note": "The methods disagree on the spin of TaMe3⁻: the quartet is lower in PBE0-D3(BJ) and r²SCAN-D4, by up to 0.04 eV. The relaxed TaMe3⁻ is taken as the doublet in every method. In the reference determinant of B2GP-PLYP-D3(BJ), TaMe3⁻ is a mixture of spins (⟨S²⟩ is 1.17, against 0.75 for a pure doublet), which makes B2GP-PLYP-D3(BJ) less sure.", "ωB97M-V": 8.32, "PBE0-D3(BJ)": 8.29, "r²SCAN-D4": 8.55, "B2GP-PLYP-D3(BJ)": 8.64, "CCSD(T)": 8.27}, {"member": "e⁻ + TaOF3 → TaF3⁻ + O (X = F)", "ωB97M-V": 7.08, "PBE0-D3(BJ)": 7.16, "r²SCAN-D4": 7.48, "B2GP-PLYP-D3(BJ)": 7.35, "CCSD(T)": 7.17}, {"member": "e⁻ + TaOCl3 → TaCl3⁻ + O (X = Cl)", "note": "CCSD(T) is unsure, since its triples move it by 0.66 eV for this value. The doublet of TaCl3⁻ lies too close to its quartet to be sure of its spin.", "ωB97M-V": 6.64, "PBE0-D3(BJ)": 6.58, "r²SCAN-D4": 6.97, "B2GP-PLYP-D3(BJ)": 7.08, "CCSD(T)": 6.87}, {"member": "e⁻ + TaO(NH2)3 → Ta(NH2)3⁻ + O (X = NH2, amido)", "note": "In the reference determinant of CCSD(T), Ta(NH2)3⁻ is a mixture of spins (⟨S²⟩ is 1.12, against 0.75 for a pure doublet), which makes CCSD(T) and B2GP-PLYP-D3(BJ) less sure.", "ωB97M-V": 8.4, "PBE0-D3(BJ)": 8.3, "r²SCAN-D4": 8.6, "B2GP-PLYP-D3(BJ)": 8.72, "CCSD(T)": 8.33}, {"member": "e⁻ + TaO(OH)3 → Ta(OH)3⁻ + O (X = OH, hydroxo)", "note": "In the reference determinant of B2GP-PLYP-D3(BJ), Ta(OH)3⁻ is a mixture of spins (⟨S²⟩ is 0.93, against 0.75 for a pure doublet), which makes B2GP-PLYP-D3(BJ) less sure.", "ωB97M-V": 8.02, "PBE0-D3(BJ)": 7.99, "r²SCAN-D4": 8.3, "B2GP-PLYP-D3(BJ)": 8.27, "CCSD(T)": 8.02}, {"member": "e⁻ + TaO(OMe)3 → Ta(OMe)3⁻ + O (X = OMe, methoxo)", "note": "In the reference determinant of B2GP-PLYP-D3(BJ), Ta(OMe)3⁻ is a mixture of spins (⟨S²⟩ is 1.07, against 0.75 for a pure doublet), which makes B2GP-PLYP-D3(BJ) less sure.", "ωB97M-V": 8.19, "PBE0-D3(BJ)": 8.16, "r²SCAN-D4": 8.43, "B2GP-PLYP-D3(BJ)": 8.53}], "agreement": {"margin": 0.05, "all methods": {"on_each_member's_sign": {"agree": 6, "disagree": 0}, "on_each_pair's_order": {"agree": 14, "disagree": 0, "too_close_to_tell": 1}}, "PBE0-D3(BJ) against ωB97M-V": {"on_each_member's_sign": {"agree": 6, "disagree": 0}, "on_each_pair's_order": {"agree": 14, "disagree": 0, "too_close_to_tell": 1}, "mean_difference": -0.0283, "mean_absolute_difference_as_percent_of_the_mean_size": 0.7, "mean_absolute_difference_in_changes_between_members_as_percent_of_their_mean_size": 7.8}, "r²SCAN-D4 against ωB97M-V": {"on_each_member's_sign": {"agree": 6, "disagree": 0}, "on_each_pair's_order": {"agree": 14, "disagree": 0, "too_close_to_tell": 1}, "mean_difference": 0.28, "mean_absolute_difference_as_percent_of_the_mean_size": 3.6, "mean_absolute_difference_in_changes_between_members_as_percent_of_their_mean_size": 10.6}, "B2GP-PLYP-D3(BJ) against ωB97M-V": {"on_each_member's_sign": {"agree": 6, "disagree": 0}, "on_each_pair's_order": {"agree": 15, "disagree": 0}, "mean_difference": 0.323, "mean_absolute_difference_as_percent_of_the_mean_size": 4.2, "mean_absolute_difference_in_changes_between_members_as_percent_of_their_mean_size": 9.1}, "CCSD(T) against ωB97M-V": {"on_each_member's_sign": {"agree": 5, "disagree": 0}, "on_each_pair's_order": {"agree": 10, "disagree": 0}, "mean_difference": 0.04, "mean_absolute_difference_as_percent_of_the_mean_size": 1.1, "mean_absolute_difference_in_changes_between_members_as_percent_of_their_mean_size": 15.5}}}]}